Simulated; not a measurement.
{"formula": "Ti5SiSb2", "space_group": "I4/mcm", "property": "Mössbauer parameters", "of": {"nucleus": "121Sb"}, "method": {"name": "r²SCAN", "program": "dft", "known_error": "In our tests its isomer shifts missed 16 measured ones by 0.5 mm/s on average, and its quadrupole couplings missed 83 measured ones of various elements, three of them Sb's, by 10% in the median."}, "notes": ["The parameters are for atoms at rest. Velocities are for the γ ray of 37.13 keV. The coupling is eQVzz, for the ground level's tabulated quadrupole moment Q of −543 mb (Stone, IAEA, INDC(NDS)-0833, 2021).", "The isomer shift is against InSb, from the density at the nucleus by a straight line that is fitted to the measured shifts of 16 sites. In our tests that line put InSb itself at +0.47 mm/s, and not at zero. How well it ranks similar crystals hasn't been tested.", "Spin–orbit coupling is left out, which can move the gradients at and beside Sb. In our tests it moved some heavy elements' by next to nothing, and Bi's in Bi₂Se₃ by over half.", "Where the asymmetry is near 1, the signs and Vzz's axis say little."], "structure": {"cell": {"a": 10.409, "c": 5.1}, "sites": [["Ti", "4b", 0, 0.5, 0.25], ["Ti", "16k", 0.073, 0.2088, 0], ["Si", "4a", 0, 0, 0.25], ["Sb", "8h", 0.1638, 0.6638, 0]], "relaxed_in": "r²SCAN", "starting_structure": "a calculated one from the Materials Project"}, "values": {"sites": {"Sb": {"isomer_shift_mm_per_s": 2.26, "quadrupole_coupling_mm_per_s": -5.52, "Vzz_1e21_V_per_m2": 12.6, "asymmetry": 0.88, "Vzz_axis": "along c"}}}, "ground_state": {"method": "r²SCAN", "program": "dft", "energy_above_hull_meV_per_atom": 0, "magnetic_order": "none"}, "notes_on_the_results": {"notes": ["By Löwdin's projections, Sb's valence shell holds 1.51 s and 3.86 p electrons, of which the p orbital along the axis of Vzz holds 1.26 electrons, and the two across it 1.30 each on average. These counts move charge from anions to cations, so they compare only between sites with like neighbours, and to about 0.03 electron. In our tests an imbalance of under 0.2 electron followed the gradient poorly. In a few test crystals an s electron was worth about −19 mm/s of shift, and a p electron +1."]}, "run_times": {"this_property": ["r²SCAN single point with electric field gradients (16 atoms, 648 k-points): 11 s on 16 vCPUs (AMD EPYC).", "r²SCAN single point with electric field gradients (16 atoms, 320 k-points): 26 s on 4 vCPUs (AMD EPYC).", "r²SCAN single point (16 atoms, 320 k-points): 39 s on 4 vCPUs (AMD EPYC).", "Together these used 7.3 vCPU-minutes."]}}